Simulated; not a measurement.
{"formula": "C14H28N2O12Zn", "space_group": "P-1", "property": "Seebeck coefficient against doping and temperature", "of": {"carriers": "electrons"}, "method": {"name": "Boltzmann equation at a constant relaxation time, on HSE06's bands with spin–orbit coupling, as our own script fitted them to its levels and r²SCAN's", "program": "The DFT code and BoltzTraP2 26.3.1", "known_error": "In our only tests with gaps over 1 eV in r²SCAN, on three oxides and TiCoSb, whose gaps reach 2.2 eV, it fell short of all 14 measured coefficients, typically by a third."}, "notes": ["BoltzTraP2 interpolated the bands from 164 k-points that symmetry leaves distinct, and misses further points near the edges by about 2 meV.", "Each mass is that of one parabolic band with as many electrons and the same conductivity or Seebeck coefficient.", "The values without an axis are for grains of all orientations side by side. In so low a symmetry the axes are the conductivity's principal ones, which are found anew at each doping and temperature.", "While one sign of carrier conducts, the coefficient depends on how the relaxation time changes with energy, and not on its length. The second set of values has scattering in proportion to the density of states, which in doped crystals missed measurements by more, nearly always falling short, and sometimes had the wrong sign.", "The highest power factor is sought among the dopings of 10¹⁷ to 10²¹ per cm³ that give the coefficient the carriers' own sign, and leave the Fermi level within 0.5 eV of the gap.", "Doping only moves the Fermi level in the static crystal's bands, which is crude at 10²¹ per cm³. Phonon drag and polarons are left out, and whether the crystal can be so doped or so heated isn't calculated.", "The remaining notes are on the crystal's structure and ground state.", "The gap in r²SCAN+rVV10 is typically 20 to 30% too narrow, by our tests."], "caution": "Some of these results are doubtful; see the notes after them.", "structure": {"cell": {"a": 6.859, "b": 7.723, "c": 9.69, "alpha": 79.41, "beta": 87.37, "gamma": 70.91}, "sites": [["N", "2i", 0.0409, 0.8051, 0.1882], ["H", "2i", 0.0652, -0.0183, 0.6981], ["H", "2i", 0.0945, 0.1822, 0.4771], ["H", "2i", 0.1145, 0.353, 0.3014], ["H", "2i", 0.1381, 0.5754, 0.0913], ["H", "2i", 0.2418, 0.1933, 0.0174], ["H", "2i", 0.2454, 0.0882, 0.1723], ["H", "2i", 0.3053, 0.7638, 0.8693], ["H", "2i", 0.3984, 0.816, 0.9984], ["H", "2i", 0.3597, 0.4049, 0.5877], ["H", "2i", 0.3742, 0.3827, 0.8411], ["H", "2i", 0.39, 0.6236, 0.3654], ["H", "2i", 0.4155, 0.9025, 0.4073], ["H", "2i", 0.4381, 0.1745, 0.812], ["H", "2i", 0.5069, 0.0552, 0.3343], ["Zn", "1a", 0, 0, 0], ["C", "2i", 0.0097, 0.5634, 0.4349], ["C", "2i", 0.022, 0.1308, 0.6926], ["C", "2i", 0.0391, 0.2453, 0.5684], ["C", "2i", 0.0756, 0.4981, 0.3096], ["C", "2i", 0.0893, 0.6224, 0.19], ["C", "2i", 0.3996, 0.6403, 0.6512], ["C", "2i", 0.4748, 0.476, 0.576], ["O", "2i", 0.1525, 0.1582, 0.0926], ["O", "2i", 0.2871, 0.8627, 0.9269], ["O", "2i", 0.3435, 0.6051, 0.7767], ["O", "2i", 0.3975, 0.7992, 0.5892], ["O", "2i", 0.3991, 0.2504, 0.8859], ["O", "2i", 0.4314, 0.9734, 0.3148]], "relaxed_in": "r²SCAN+rVV10", "starting_structure": "a measured one from the Crystallography Open Database"}, "values": {"net_doping_per_cm3": [1e+18, 1e+19, 1e+20, 1e+21], "seebeck_coefficient_microvolt_per_K": {"300 K": [-688, -490, -290, -77], "600 K": [-706, -508, -307, -89], "900 K": [-711, -512, -312, -93]}, "seebeck_coefficient_with_scattering_by_density_of_states_microvolt_per_K": {"300 K": [-648, -450, -251, -44], "600 K": [-688, -490, -290, -74], "900 K": [-701, -502, -302, -85]}, "seebeck_coefficient_by_axis_microvolt_per_K": {"best conducting": {"300 K": [-692, -493, -294, -81], "600 K": [-708, -510, -310, -91], "900 K": [-713, -514, -314, -95]}, "second": {"300 K": [-685, -487, -287, -73], "600 K": [-704, -506, -305, -87], "900 K": [-710, -511, -311, -91]}, "third": {"300 K": [-679, -480, -281, -67], "600 K": [-700, -502, -302, -83], "900 K": [-707, -508, -308, -89]}}, "conductivity_over_relaxation_time_1e18_per_ohm_m_s": {"300 K": [0.0011, 0.011, 0.11, 0.75], "600 K": [0.00053, 0.0053, 0.052, 0.38], "900 K": [0.00034, 0.0034, 0.033, 0.25]}, "conductivity_over_relaxation_time_by_axis_1e18_per_ohm_m_s": {"best conducting": {"300 K": [0.0021, 0.021, 0.2, 1.4], "600 K": [0.00098, 0.0098, 0.095, 0.71], "900 K": [0.00064, 0.0064, 0.062, 0.47]}, "second": {"300 K": [0.00081, 0.0081, 0.078, 0.52], "600 K": [0.00037, 0.0037, 0.036, 0.26], "900 K": [0.00024, 0.0024, 0.023, 0.17]}, "third": {"300 K": [0.00056, 0.0056, 0.053, 0.34], "600 K": [0.00024, 0.0024, 0.024, 0.17], "900 K": [0.00015, 0.0015, 0.015, 0.11]}}, "fermi_level_above_the_conduction_band_bottom_eV": {"300 K": [-0.17, -0.11, -0.05, 0.02], "600 K": [-0.38, -0.27, -0.15, -0.01], "900 K": [-0.6, -0.42, -0.24, -0.04]}, "conductivity_mass_in_electron_masses": {"300 K": [25, 25, 26, 38], "600 K": [53, 53, 55, 74], "900 K": [82, 82, 84, 110]}, "seebeck_mass_in_electron_masses": {"300 K": [4.5, 4.5, 4.4, 2.7], "600 K": [2.6, 2.6, 2.5, 1.6], "900 K": [1.8, 1.8, 1.7, 1.1]}, "highest_power_factor_over_relaxation_time_1e10_W_per_m_K2_s": {"300 K": 1.1, "600 K": 0.63, "900 K": 0.43}, "doping_at_that_power_factor_per_cm3": {"300 K": 3e+20, "600 K": 3e+20, "900 K": 3e+20}, "seebeck_coefficient_at_that_power_factor_microvolt_per_K": {"300 K": -202, "600 K": -204, "900 K": -205}, "gap_of_these_bands_eV": 4.2}, "ground_state": {"method": "r²SCAN+rVV10", "program": "dft", "energy_above_hull_meV_per_atom": 96, "magnetic_order": "none"}, "notes_on_the_results": {"notes": ["The electrons are so heavy that they may hop rather than move in bands, which the calculation assumes.", "The bands are r²SCAN's, corrected by a fit to HSE06's own levels at 48 k-points. Near the edges the fit misses a point that is left out of it by about 15 meV, on average.", "The bands have a gap of 4.20 eV, against a gap of 2.95 eV in r²SCAN with spin–orbit coupling.", "Within 0.3 eV of their bottom, the conduction bands have minima at the zone-boundary point k = (0, 0.5, 0.5) (one valley). Here k is in the reciprocal axes of the conventional cell. Near the valence band's top the fit misses one of HSE06's own levels by 43 meV. Valleys with a barrier of under 15 meV between them count as one.", "The remaining notes are on the crystal's structure and ground state.", "Its volume ends 7% smaller than in the measured structure from which it began. The calculation leaves out thermal and zero-point expansion."]}, "run_times": {"this_property": ["r²SCAN single point, 2 runs (57 atoms): 10 s (24 k-points) and 18 s (90 k-points) on 16 vCPUs (AMD EPYC).", "r²SCAN single point with band energies, 3 runs (57 atoms, 24 k-points): from 11 s (bands at 15 k-points) to 22 s (bands at 107 k-points) on 16 vCPUs (AMD EPYC), summing to 46 s.", "r²SCAN+SOC single point with band energies, 5 runs (57 atoms, 24 k-points): from 27 s (bands at 29 k-points) to 2.1 min (bands at 46 k-points) on 16 vCPUs, summing to 4.8 min.", "Gaussian-process model of a hybrid's correction to the bands, 4 runs: 2 to 3 s each on 4 vCPUs (AMD EPYC), summing to 9 s.", "HSE06+SOC single point with band energies, 4 runs (57 atoms, 8 k-points, light settings): from 2.1 min to 4.9 min (both of those: bands at 12 k-points) on 32 vCPUs (Intel Xeon), summing to 13 min.", "BoltzTraP2, band interpolation and Boltzmann transport (57 atoms, 14 bands, 164 irreducible k-points): 5 s on 4 vCPUs (AMD EPYC).", "BoltzTraP2, band interpolation and search for valleys (57 atoms, 14 bands, 164 irreducible k-points): 3 s on 4 vCPUs (AMD EPYC).", "Together these used 8.4 vCPU-hours."]}}